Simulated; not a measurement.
{"formula": "Rb2SbF5", "space_group": "Cmcm", "property": "effective masses", "method": {"name": "r²SCAN without spin–orbit coupling or phonons, as the bare bands' conductivity masses, averaged over each edge's carriers at 300 K", "program": "The DFT code and BoltzTraP2 26.3.1", "known_error": "We have no test on bands as narrow as its holes', whose masses depend strongly on the functional, and whose real carriers often hop as small polarons, while in our tests the electrons' masses of 12 semiconductors were 8% off HSE06's."}, "notes": ["A carrier's mass is the harmonic mean over directions.", "The distance to the next band is the least at one k-point, among the states within 0.1 eV of the edge.", "Spin–orbit coupling on its heavy atoms can change the masses markedly.", "Coordinates of k are in the reciprocal axes of the conventional cell.", "The remaining notes are on the crystal's structure and ground state.", "The gap of a halide in r²SCAN is typically 25 to 35% too narrow, by our tests."], "values": {"electron_mass_mₑ": 1.1, "electron_masses_by_direction_mₑ": {"along c": 0.83, "along a": 1.2, "along b": 1.6}, "electron_density_of_states_mass_mₑ": 1.8, "effective_density_of_conduction_states_at_300_K_per_cm3": 6e+19, "conduction_bottom_at": "near k = (0, 1, 0.21)", "distance_to_the_next_conduction_band_eV": 0.24, "hole_mass_mₑ": 12, "hole_masses_by_direction_mₑ": {"along c": 6.2, "along b": 14, "along a": 44}, "hole_density_of_states_mass_mₑ": 12, "effective_density_of_valence_states_at_300_K_per_cm3": 1e+21, "valence_top_at": "Γ", "distance_to_the_next_valence_band_eV": 0.03}, "structure": {"cell": {"a": 6.403, "b": 13.658, "c": 6.821}, "sites": [["Rb", "4c", 0, 0.0572, 0.25], ["Rb", "4c", 0, 0.7415, 0.25], ["Sb", "4c", 0, 0.411, 0.25], ["F", "4c", 0, 0.2673, 0.25], ["F", "16h", 0.2317, 0.3829, 0.0417]], "relaxed_in": "r²SCAN", "starting_structure": "a calculated one from the Materials Cloud three-dimensional crystals database, as copied in the data set Massive Atomic Diversity"}, "ground_state": {"method": "r²SCAN", "program": "dft", "energy_above_hull_meV_per_atom": 0, "magnetic_order": "none"}, "run_times": {"this_property": ["r²SCAN single point with band energies (16 atoms, 36 k-points, bands at 40 k-points): 16 s on 4 vCPUs (AMD EPYC).", "r²SCAN single point with band energies, 5 runs (16 atoms, 36 k-points): from 11 s (bands at 179 k-points) to 19 s (bands at 320 k-points) on 16 vCPUs (AMD EPYC), summing to 75 s.", "BoltzTraP2, band interpolation and Boltzmann transport (16 atoms, 4 bands, 655 irreducible k-points): 14 s on 4 vCPUs (AMD EPYC).", "Together these used 22 vCPU-minutes."]}}